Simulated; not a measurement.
{"title": "HF breaking the Ge–Ge back bond of (*Ge)₂(*GeH)GeH, on Ge(100)-(2×1), with one H on each dimer atom", "sort": "cleavage of a back bond", "process": "chemical etching, by neutral molecules or atoms in a vacuum, with no ions, light or solvent", "equation": "(*Ge)₂(*GeH)GeH + HF(g) → (*Ge)(*GeH)GeHF + *GeH", "notation": "A star marks an atom that is bound to the rest of the solid, a dot a dangling bond, and (g) one molecule or atom in the gas.", "surface": "Ge(100)-(2×1), with one H on each dimer atom.", "molecules": ["HF, hydrogen fluoride"], "series": [{"series": "A molecule breaks one of a surface atom's bonds (the proton's relay: none; the surface: Ge(100)-(2×1), with one H on each dimer atom; the site: 1; the bond: to *Ge (a back bond); the atom's end groups: H; the atom's bonds to the solid: 3)", "what_changes": "the etchant", "here": "HF"}, {"series": "A molecule breaks one of a surface atom's bonds (the etchant: HF; the surface: Ge(100)-(2×1), with one H on each dimer atom; the site: 1; the bond: to *Ge (a back bond); the atom's end groups: H; the atom's bonds to the solid: 3)", "what_changes": "the proton's relay", "here": "none"}, {"series": "A molecule breaks one of a surface atom's bonds (the etchant: HF; the proton's relay: none; the surface: Ge(100)-(2×1), with one H on each dimer atom; the site: 1; the atom's end groups: H; the atom's bonds to the solid: 3; the kind of bond: one to the solid)", "what_changes": "the bond", "here": "to *Ge (a back bond)"}, {"series": "A molecule breaks one of a surface atom's bonds (the etchant: HF; the proton's relay: none; the surface: Ge(100)-(2×1), with one H on each dimer atom; the site: 1; the bond: to *Ge (a back bond); the atom's bonds to the solid: 3)", "what_changes": "the atom's end groups", "here": "H"}, {"series": "A molecule breaks one of a surface atom's bonds (the etchant: HF; the proton's relay: none; the atom's end groups: H; the atom's bonds to the solid: 3; the kind of bond: one to the solid)", "what_changes": "the surface and its site, and where an atom has unlike bonds the one that breaks", "here": "Ge(100)-(2×1), with one H on each dimer atom; site 1; (*Ge)₂(*GeH)GeH; bond to *Ge (a back bond)"}], "method": {"slab": "The slab was cut from the bulk crystal, with 7 atomic layers and an H-capped back. The lowest 2 layers and their H are held. For this record DFT relaxed all but the 32 held atoms of the slab's 80 (Ge₅₆H₂₄), in a periodic cell of 11.31 by 11.31 Å at 90° (1.28 nm²) that is 25 Å high. The cell's sides and the held atoms' places were set beforehand, with our DFT code, another plane-wave PAW code.", "dft": "Plane-wave PAW DFT in VASP 6.6.1, with a cutoff of 500 eV, a 2×2 mesh of k-points shifted from Γ by 0.5 and 0.5 of a step, Gaussian smearing of 0.01 eV and a dipole correction. Each gas is one molecule in a box, at the same cutoff. The PAW datasets are VASP's F_GW_new, Ge_GW, Ge_d and H_GW, whose projectors are applied in real space on slabs. Of an element's two, the one with the d shell as valence is for its atoms in the bonds that the search named, those that leave, those bound to N, O or F before the step, and a gas's. Structures were converged on r²SCAN+rVV10's own forces, to 0.03 eV/Å unless a doubt says otherwise, by our optimiser, in which a learned potential only chooses the next point. A few later relaxations took BFGS steps instead. Each energy is then a single point from a fresh start, with its total moment held at a whole number. Where a closed shell on a slab had orbitals that polarise easily, or a narrow gap, a start with opposed moments was tried too, and a triplet if that won, if the gap was narrow or, in r²SCAN+rVV10, if one atom had filled and empty levels close together. A molecule with a small gap was tried at other total moments. Other methods began from r²SCAN+rVV10's moments, and on a slab kept an open shell's total. The lowest state is given, and that search can miss a lower one. The values in HSE06-D3(BJ), rev-vdW-DF2 and RPBE are such single points on r²SCAN+rVV10's structures, and not those methods' own minima or saddles. RPBE has no dispersion term, so can put a state that dispersion binds, as it does a large adsorbed molecule, far too high. Short launches in RPBE start each run, seed its spins, and print the charges of r²SCAN+rVV10's orbitals, which they then hold still. Their energies and forces, of which VASP can warn, aren't used. HSE06's exact exchange is on VASP's coarser grid (PRECFOCK = Fast), which by an estimate puts about 1% of such cases off by 0.02 to 0.05 eV, or over 10% of a small value.", "search": "Paths were searched with the potential PET-MAD (PET-MAD-S 1.6, learned from r²SCAN without spin), with D3(BJ) added. From 2 choices of reacting atoms it relaxed 105 poses with the bonds half made, tried to climb from 11 of them to saddles, and drove the bonds from 10 other starts, and found 21 paths, repeats included. 3 of the lowest paths were then tried in DFT. The record gives one that runs downhill from the gas if there is one, and otherwise the lowest, preferring those without side reactions. Each saddle has a negative curvature in DFT, and was followed down on both sides. A lower path, or another reaction altogether, may exist. Any barrier between the gas and the path's start wasn't searched for in DFT. Beside those counts, a second search from 28 new starts, with another learned potential, offered DFT one further path. The lowest product was also sought by a second search, from new starts.", "clusters": "A value “on a cluster” is the slab's in HSE06-D3(BJ), plus the named method's less HSE06-D3(BJ)'s on H17FGe9, which is cut from each structure around the reacting atoms, with H on its 12 cut bonds. A gas is its own cluster. Those runs are PySCF's, all-electron and scalar-relativistic (X2C), with density fitting and no counterpoise correction. The functionals are in x2c-TZVPPall with added diffuse functions, and the VV10 and rVV10 terms are evaluated on densities that were converged without them. Whatever the cluster leaves out, such as most of a molecule's binding by dispersion, stays the hybrid's. As a test of the cut, the change from r²SCAN+rVV10 to HSE06-D3(BJ) in the barrier differs by 0.00 eV between cluster and slab, or 0% of that value. In six steps of deposition, ωB97M-V's values on a cluster lay a mean 0.07 eV (6%) from its values on the whole slab in our DFT code, mostly binding more, and 0.19 eV (25%) for one adsorption.", "zero_point_terms": "They are harmonic, from the vibrations of 12 atoms at and around the reacting bonds, with all the others held. DFT's are from central differences of 0.03 Å, which soften the turning of an X–H, so that a free H₂'s or HF's reads up to about 200i cm⁻¹. "}, "known_errors": ["Where 17 saddles from the same search were set against experiments, mostly for small molecules on silicon and metals, r²SCAN+rVV10's energy from the gas was off by 0.38 eV on average (70% of their mean size), and too low in 16. Against seven measured activation energies of eliminations from silanes, halodisilanes and germanes in the gas, r²SCAN+rVV10 with zero-point terms was off by 0.18 eV on average (8%), and missed our mark on the changes between like reactions (0.28 eV off, or about 100% of their mean size). On those molecules ωB97M-V (7%) and CCSD(T) (5%) met our marks. The highest step of one atom's removal didn't predict the measured activation energies of eight whole etches of Si and SiO₂, and missed our mark. Three of those, all by halogens or their atoms, had a stage for which no path to a stable product was found, and the other five were off by 0.8 eV on average (about 80%). These checks, and any counts of repeated searches, are from calculations in our DFT code, another code. The quickest 26 of 28 steps that were searched afresh in both codes had the same sort of outcome, though in one a search found only a part of the path. Their r²SCAN+rVV10 barriers and other energies differed by a mean 0.018 eV (under 2%), and by at most 0.05 eV but for two reaction energies (0.13 and 0.28 eV), whose searches probably found different products. The other 2 weren't compared.", "In a random 44 steps with a whole barrier, a harder search from another seed moved that by a mean 0.04 eV (3%), and lowered no highest saddle by over 0.05 eV, but in two it found only a barrier 0.3 or 0.5 eV (5 or 48%) higher. Of eight with a partial or stray path, it lowered one by 1.05 eV (75% of those barriers' mean). Of 11 with no barrier, it gave a saddle in one. ", "Energies are electronic ones, extrapolated to no smearing, with no zero-point, thermal or entropy terms and no spin–orbit coupling. They hold for this slab and coverage, and the slab's size wasn't varied for this case."], "reacting_bonds": {"mechanism_searched": "The reacting Ge atom gains F, and the Ge atom from which it parts gains H.", "site_and_mechanism": "directly", "bonds_to_form": ["Ge49–F81", "Ge41–H82"], "bonds_to_break": ["F81–H82", "Ge49–Ge41"]}, "outcome": "One saddle was found on the path.", "values": [{"quantity": "barrier", "definition": "The energy of the saddle less that of the path's start.", "eV": {"r²SCAN+rVV10": 1.7, "HSE06-D3(BJ)": 1.85, "rev-vdW-DF2": 1.58, "RPBE": 1.67, "ωB97M-V on a cluster": 1.9}, "agreement": "The slab's 3 methods with dispersion span 0.27 eV, or 16% of r²SCAN+rVV10's value.", "zero_point_term_to_add_eV": {"r²SCAN+rVV10": -0.09}}, {"quantity": "saddle's energy from the gas", "definition": "The energy of the saddle less that of the reactants apart. It's negative where the saddle lies below the gas's level.", "eV": {"r²SCAN+rVV10": 1.46, "HSE06-D3(BJ)": 1.65, "rev-vdW-DF2": 1.37, "RPBE": 1.68, "ωB97M-V on a cluster": 1.7}, "agreement": "The slab's 3 methods with dispersion agree on the sign, and span 0.28 eV, or 19% of r²SCAN+rVV10's value. RPBE, without dispersion, has the same sign as r²SCAN+rVV10.", "zero_point_term_to_add_eV": {"r²SCAN+rVV10": -0.05}}, {"quantity": "reverse barrier", "definition": "The energy of the saddle less that of the path's end.", "eV": {"r²SCAN+rVV10": 1.1, "HSE06-D3(BJ)": 1.12, "rev-vdW-DF2": 0.97, "RPBE": 1.02, "ωB97M-V on a cluster": 1.3}, "agreement": "The slab's 3 methods with dispersion span 0.15 eV, or 14% of r²SCAN+rVV10's value.", "zero_point_term_to_add_eV": {"r²SCAN+rVV10": -0.05}}, {"quantity": "adsorption energy", "definition": "The energy of the path's start less that of the reactants apart. It's negative where the gas binds, before it reacts. Only places near the reacting sites were searched.", "eV": {"r²SCAN+rVV10": -0.24, "HSE06-D3(BJ)": -0.2, "rev-vdW-DF2": -0.21, "RPBE": 0.02, "ωB97M-V on a cluster": -0.2}, "agreement": "The slab's 3 methods with dispersion agree on the sign, and span 0.04 eV, or 17% of r²SCAN+rVV10's value.", "zero_point_term_to_add_eV": {"r²SCAN+rVV10": 0.04}}, {"quantity": "reaction energy", "definition": "The energy of the path's end less that of the reactants apart. It's negative where the step releases energy. The product is the minimum in which this path ends, and may not be the lowest.", "eV": {"r²SCAN+rVV10": 0.36, "HSE06-D3(BJ)": 0.53, "rev-vdW-DF2": 0.4, "RPBE": 0.66, "ωB97M-V on a cluster": 0.4}, "agreement": "The slab's 3 methods with dispersion agree on the sign, and span 0.17 eV, or 47% of r²SCAN+rVV10's value. RPBE, without dispersion, has the same sign as r²SCAN+rVV10.", "zero_point_term_to_add_eV": {"r²SCAN+rVV10": 0.0}}, {"quantity": "reaction energy to the lowest product found", "definition": "The same equation's energy, to the lowest product found, which was built from another form of it by exchanging the places of unlike groups on one or two atoms, and relaxed by DFT. No path to that product was calculated. This case's series take this value. Its route or site: directly. In it Ge41 is bonded to H82, Ge36, Ge56 and Ge33; Ge49 is bonded to H73, F81, Ge52 and Ge42; F81 is bonded to Ge49; H82 is bonded to Ge41.", "eV": {"r²SCAN+rVV10": 0.17, "HSE06-D3(BJ)": 0.37, "rev-vdW-DF2": 0.23, "RPBE": 0.54}, "agreement": "The slab's 3 methods with dispersion agree on the sign, and span 0.20 eV, or 118% of r²SCAN+rVV10's value. RPBE, without dispersion, has the same sign as r²SCAN+rVV10."}], "rate_constants": {"about": "log₁₀ of rates in s⁻¹ over one saddle at one site, by harmonic transition-state theory. Each takes its method's energies, and r²SCAN+rVV10's quantum vibrations of the atoms that the zero-point terms cover, with those under 50 cm⁻¹ raised to that. The spread is that of the methods with dispersion. It isn't the whole error, since tunnelling, other paths, anharmonic motion and the other atoms' entropy are left out. None is given where a barrier is too low for the theory, or from a molecule that the method binds by under 3kT. They haven't been checked against measurements, and aren't rates of growth or etching.", "tables": [{"of": "From the gas over the saddle. It's for a free site and an ideal gas at 1 Torr, and holds while adsorbed molecules mostly desorb again. None is given where they would mostly fill the site.", "rates": [{"celsius": 25, "log10_per_second": {"r²SCAN+rVV10": -20.4, "HSE06-D3(BJ)": -23.6, "rev-vdW-DF2": -19.0, "RPBE": -24.2, "ωB97M-V on a cluster": -24.5}, "spread_in_decades": 5.5}, {"celsius": 250, "log10_per_second": {"r²SCAN+rVV10": -10.3, "HSE06-D3(BJ)": -12.1, "rev-vdW-DF2": -9.5, "RPBE": -12.5, "ωB97M-V on a cluster": -12.6}, "spread_in_decades": 3.1}, {"celsius": 600, "log10_per_second": {"r²SCAN+rVV10": -4.8, "HSE06-D3(BJ)": -5.9, "rev-vdW-DF2": -4.3, "RPBE": -6.1, "ωB97M-V on a cluster": -6.2}, "spread_in_decades": 1.9}]}, {"of": "From the path's start over the saddle. The molecule can desorb instead, so this doesn't rank gases by how readily they react.", "rates": [{"celsius": 25, "log10_per_second": {"r²SCAN+rVV10": -15.0, "HSE06-D3(BJ)": -17.5, "rev-vdW-DF2": -13.0, "RPBE": null, "ωB97M-V on a cluster": -18.3}, "spread_in_decades": 5.3}, {"celsius": 250, "log10_per_second": {"r²SCAN+rVV10": -3.4, "HSE06-D3(BJ)": -4.8, "rev-vdW-DF2": -2.3, "RPBE": null, "ωB97M-V on a cluster": -5.3}, "spread_in_decades": 3.0}]}, {"of": "Backwards from the path's end over the saddle.", "rates": [{"celsius": 25, "log10_per_second": {"r²SCAN+rVV10": -5.0, "HSE06-D3(BJ)": -5.4, "rev-vdW-DF2": -2.9, "RPBE": -3.7, "ωB97M-V on a cluster": -8.5}, "spread_in_decades": 5.6}, {"celsius": 250, "log10_per_second": {"r²SCAN+rVV10": 2.7, "HSE06-D3(BJ)": 2.4, "rev-vdW-DF2": 3.9, "RPBE": 3.4, "ωB97M-V on a cluster": 0.7}, "spread_in_decades": 3.2}, {"celsius": 600, "log10_per_second": {"r²SCAN+rVV10": 6.7, "HSE06-D3(BJ)": 6.6, "rev-vdW-DF2": 7.5, "RPBE": 7.2, "ωB97M-V on a cluster": 5.6}, "spread_in_decades": 1.9}]}]}, "states": {"about": "All of these are r²SCAN+rVV10's, unless a key names another method. An atom's number is its place in the cell, and a bonded neighbour is any atom within about 1.3 times the sum of the covalent radii, which at a saddle can be a mere contact. Energies count from the surface before the step, with any arriving gas far away. An imaginary wavenumber is from DFT's curvature along a direction that the optimiser's model gave, so its size is roughly a lower limit. Stiff vibrations are the harmonic ones above 1300 cm⁻¹, of the atoms around the reacting bonds alone. A slab's gap and edges are those of the whole thin slab at its k-points, surface states and underside included, so they aren't the material's own. Those points omit Γ, so they can overstate even the slab's gap, and serve only to compare states. Where a molecule has no bound empty level, its LUMO is a state of its box. The dipole is the whole cell's, and is positive where its positive end is on top. Bader's charges are left out where their basins were doubtful, and on a slab with covalent bonds between like atoms, where their signs can mislead. Hirshfeld's are on another scale, and are usually several times smaller. ", "in_order": [{"state": "the surface before the step", "is": "a minimum", "lengths_Å": {"Ge49–Ge41": 2.45}, "stiff_vibrations_per_cm": [2051, 2074, 2078], "bonded_neighbours_Å": {"Ge41": "Ge36 2.44, Ge49 2.45, Ge56 2.45, Ge33 2.48", "Ge49": "H73 1.54, Ge41 2.45, Ge42 2.45, Ge52 2.50"}, "hirshfeld_charges_e": {"Ge41": 0.0, "Ge49": 0.06}, "gap_eV": {"r²SCAN+rVV10": 1.38, "HSE06-D3(BJ)": 1.75}, "band_edges_from_the_vacuum_eV": {"r²SCAN+rVV10": {"highest_filled": -4.93, "lowest_empty": -3.54}, "HSE06-D3(BJ)": {"highest_filled": -5.11, "lowest_empty": -3.36}}, "dipole_e_Å": -0.02}, {"state": "the arriving gas", "is": "a molecule of HF", "lengths_Å": {"F81–H82": 0.92}, "stiff_vibrations_per_cm": [4055], "bonded_neighbours_Å": {"F81": "H82 0.92", "H82": "F81 0.92"}, "hirshfeld_charges_e": {"F81": -0.22, "H82": 0.22}, "homo_lumo_gap_eV": {"r²SCAN+rVV10": 9.72, "HSE06-D3(BJ)": 10.73}}, {"state": "the path's start", "is": "a minimum", "energy_eV": -0.24, "lengths_Å": {"Ge49–F81": 3.79, "Ge41–H82": 3.13, "F81–H82": 0.93, "Ge49–Ge41": 2.45}, "stiff_vibrations_per_cm": [1964, 2059, 2077, 3777], "bonded_neighbours_Å": {"Ge41": "Ge36 2.44, Ge49 2.45, Ge56 2.45, Ge33 2.47", "Ge49": "H73 1.54, Ge41 2.45, Ge42 2.45, Ge52 2.50", "F81": "H82 0.93", "H82": "F81 0.93"}, "hirshfeld_charges_e": {"Ge41": -0.01, "Ge49": 0.06, "F81": -0.18, "H82": 0.15}, "gap_eV": {"r²SCAN+rVV10": 1.38, "HSE06-D3(BJ)": 1.74}, "dipole_e_Å": -0.05}, {"state": "the saddle", "is": "a saddle", "energy_eV": 1.46, "lengths_Å": {"Ge49–F81": 2.06, "Ge41–H82": 1.87, "F81–H82": 1.09, "Ge49–Ge41": 3.16}, "angles_deg": {"H82–F81–Ge49": 84, "Ge41–Ge49–F81": 65, "F81–H82–Ge41": 165, "Ge49–Ge41–H82": 44}, "imaginary_wavenumber_per_cm": 388, "stiff_vibrations_per_cm": [1404, 2010, 2070, 2076], "bonded_neighbours_Å": {"Ge41": "H82 1.87, Ge36 2.45, Ge56 2.45, Ge33 2.47", "Ge49": "H73 1.55, F81 2.06, Ge42 2.45, Ge52 2.49", "F81": "H82 1.09, Ge49 2.06", "H82": "F81 1.09, Ge41 1.87"}, "hirshfeld_charges_e": {"Ge41": -0.05, "Ge49": 0.19, "F81": -0.14, "H82": 0.05}, "gap_eV": {"r²SCAN+rVV10": 1.23, "HSE06-D3(BJ)": 1.59}, "dipole_e_Å": -0.1}, {"state": "the path's end", "is": "a minimum", "energy_eV": 0.36, "lengths_Å": {"Ge49–F81": 1.77, "Ge41–H82": 1.53, "F81–H82": 2.28, "Ge49–Ge41": 3.74}, "stiff_vibrations_per_cm": [2021, 2071, 2103, 2109], "bonded_neighbours_Å": {"Ge41": "H82 1.53, Ge36 2.43, Ge33 2.43, Ge56 2.43", "Ge49": "H73 1.55, F81 1.77, Ge52 2.48, Ge42 2.51", "F81": "Ge49 1.77", "H82": "Ge41 1.53"}, "hirshfeld_charges_e": {"Ge41": 0.04, "Ge49": 0.25, "F81": -0.24, "H82": -0.08}, "gap_eV": {"r²SCAN+rVV10": 1.4, "HSE06-D3(BJ)": 1.77}, "dipole_e_Å": -0.2}]}, "structures": {"about": "Positions in Å of the reacting groups and the atoms that hold them, with the vacuum along +z. The minima and saddles are r²SCAN+rVV10's. The slab is periodic in its plane, so two bonded atoms may be printed a cell apart.", "the path's start": "Ge33 2.83 5.66 12.73; Ge36 5.67 2.82 12.45; Ge41 4.35 4.17 14.00; Ge42 7.16 6.99 14.02; Ge49 6.19 5.13 15.28; Ge52 7.96 3.36 15.28; Ge56 3.38 2.29 15.24; H73 5.80 5.50 16.72; F81 2.67 5.43 16.64; H82 2.81 4.51 16.70", "the saddle": "Ge33 2.82 5.61 12.72; Ge36 5.66 2.90 12.54; Ge41 4.33 4.24 14.10; Ge42 7.22 7.04 14.00; Ge49 6.83 5.32 15.69; Ge52 8.11 3.22 15.32; Ge56 3.33 2.31 15.24; H73 7.39 5.86 17.04; F81 5.02 5.46 16.68; H82 4.60 5.08 15.75", "the path's end": "Ge33 2.75 5.66 12.63; Ge36 5.67 2.87 12.46; Ge41 4.18 4.16 13.89; Ge42 7.20 6.97 14.16; Ge49 7.04 5.29 16.02; Ge52 8.20 3.20 15.36; Ge56 3.35 2.35 15.28; H73 7.88 5.91 17.17; F81 5.53 4.98 16.89; H82 5.05 5.15 14.67"}, "run_times": ["search for the step's paths with the learned potential PET-MAD and D3(BJ) (82 atoms): 719 s on 16 vCPUs (AMD EPYC).", "starts for a second search with the learned potential PET-MAD and D3(BJ) (82 atoms): 191 s on 8 vCPUs (AMD EPYC).", "searches for saddles and their ends with a learned potential, and not DFT (82 atoms): 35 s on one shared H100.", "single points on a second search's paths with the learned potential PET-MAD and D3(BJ) (82 atoms): 22 s on 4 vCPUs (AMD EPYC).", "search for the lowest product with the learned potential PET-MAD and D3(BJ) (82 atoms): 326 s on 16 vCPUs (AMD EPYC).", "first guesses at the step's saddles with the learned potential PET-MAD and D3(BJ) (82 atoms): 238 s on 16 vCPUs (AMD EPYC).", "relaxations with a learned potential, and not DFT (82 atoms): 16 s on one shared H100.", "checks of the proposed structures with the learned potential PET-MAD and D3(BJ) (82 atoms): 20 s on 8 vCPUs (AMD EPYC).", "single points of a molecule or a capped cluster in HSE06-D3(BJ), ωB97M-V, r²SCAN+rVV10, in a triple-zeta basis, in PySCF, 4 runs (25 to 27 atoms): 311 to 462 s each on 16 vCPUs (AMD EPYC).", "single points of a molecule or a capped cluster in HSE06-D3(BJ), ωB97M-V, r²SCAN+rVV10, in a triple-zeta basis, in PySCF (2 atoms): 10 s on 8 vCPUs (AMD EPYC)."]}